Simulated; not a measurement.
{"formula": "Cs2V2O6·H2O", "space_group": "Pbcm", "property": "spin–orbit splittings at the band edges", "method": {"name": "r²SCAN with spin–orbit coupling", "program": "dft", "known_error": "In our tests on 11 semiconductors with no atom heavier than tellurium, r²SCAN's split-off energies were typically 5% under the measured ones (in Carrier and Wei, arXiv:cond-mat/0403409), while its gaps are usually too narrow, and its spin splittings have had only one test against measurement (Sakano et al., arXiv:1205.3005)."}, "notes": ["The bands, and so the gap, were made self-consistent with spin–orbit coupling, with no atom moved.", "The crystal has an inversion, which with time reversal keeps every level twofold, so no band's spins are split.", "Coordinates of k are in the reciprocal axes of the conventional cell.", "The remaining notes are on the crystal's structure and ground state.", "In a chromate or an alkali metal's vanadate, the gap in r²SCAN can be too wide, as four were by 15 to 23% in our tests."], "values": {"r²SCAN_gap_without_the_coupling_eV": 3.46, "r²SCAN_gap_with_the_coupling_eV": 3.46, "valence_top_at": "near k = (0.5, 0, 0.17)", "conduction_bottom_at": "Γ", "valence_spin_splitting_meV": 0, "valence_spin_splitting_coefficient_α_eV_Å": 0, "conduction_spin_splitting_meV": 0, "conduction_spin_splitting_coefficient_α_eV_Å": 0}, "structure": {"cell": {"a": 5.704, "b": 18.225, "c": 9.018}, "sites": [["Cs", "4d", 0.0811, 0.2009, 0.25], ["Cs", "4d", 0.0869, 0.4672, 0.25], ["V", "8e", 0.3941, 0.6619, 0.5627], ["O", "4c", 0.7087, 0.25, 0], ["O", "4d", 0.2916, 0.8493, 0.25], ["O", "4d", 0.3806, 0.0518, 0.25], ["O", "8e", 0.2815, 0.5976, 0.0443], ["O", "8e", 0.3202, 0.1589, 0.5562], ["H", "8e", 0.4781, 0.0656, 0.1654]], "relaxed_in": "r²SCAN", "starting_structure": "a measured one from the Crystallography Open Database"}, "ground_state": {"method": "r²SCAN", "program": "dft", "energy_above_hull_meV_per_atom": 1, "magnetic_order": "none"}, "notes_on_the_results": {"notes": ["Without the coupling, neither edge is a threefold level that lies clear of the other bands, so no split-off energy is given."]}, "run_times": {"this_property": ["r²SCAN+SOC single point with band energies (52 atoms, 12 k-points, with a search for the band edges over many further k-points): 27 s on 16 vCPUs (AMD EPYC)."]}}